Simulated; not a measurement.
{"formula": "TaW", "space_group": "Imma", "property": "relaxed structure and formation energy", "method": {"name": "r²SCAN", "program": "dft", "known_error": "On alloys and other crystals with few anions or none in our tests, it missed measured formation enthalpies by 0.05 eV per atom and volumes by 1.5% on average. Its competing phases and elements may have used one too. Put on one zero, their energies agreed within 0.13 meV per atom in nine of ten, but about one magnetic run in fifty ended in another state."}, "notes": ["A learned potential took the relaxation's first steps, and DFT finished it. No distortion of lower symmetry was looked for, except any that an order of spins or orbitals brings, so the crystal may be unstable against one.", "The values with spin–orbit coupling rest on a further run, with no atom moved. All the others leave it out.", "The hull is built from a list of measured and predicted phases of these elements, in the same method. Most of those were relaxed by a learned potential and then loosely by DFT, which in a few left the potential's cell as it was.", "In our tests the cohesive energies of 22 transition metals missed by 0.4 eV per atom on average, and a compound carries its elements' errors in proportion.", "The states at the Fermi level are averaged over about 0.1 eV.", "The formation energy is relative to bcc Ta and bcc W."], "values": {"formation_energy_eV_per_atom": -0.107, "energy_above_hull_meV_per_atom": 0, "cohesive_energy_eV_per_atom": 8.07, "band_gap_eV": 0.0, "states_at_fermi_level_per_eV_per_atom": 0.68, "unenhanced_sommerfeld_coefficient_mJ_per_K2_per_mol_of_atoms": 1.59, "density_g_per_cm3": 17.99, "volume_Å3_per_atom": 16.84, "magnetic_order": "none", "formation_energy_with_spin_orbit_eV_per_atom": -0.104, "band_gap_with_spin_orbit_eV": 0.0, "states_at_fermi_level_with_spin_orbit_per_eV_per_atom": 0.68, "dimensions_of_bonding": 3, "is_polar": false, "nearest_neighbours_Å": {"W–W": 2.73, "Ta–W": 2.78}, "neighbours": {"Ta": "8 W (4 at 2.78, 2 at 2.82 and 2 at 3.23 Å) and 6 Ta (2 at 2.89, 2 at 3.17 and 2 at 3.22 Å)", "W": "6 W (2 at 2.73, 2 at 3.22 and 2 at 3.31 Å) and 8 Ta (4 at 2.78, 2 at 2.82 and 2 at 3.23 Å)"}, "lowest_mixture_of_other_formulas": [{"formula": "Ta4W5", "space_group": "P-3m1", "share_of_atoms": 0.75, "formation_energy_eV_per_atom": -0.113, "structure_is_by_analogy": true}, {"formula": "Ta2W", "space_group": "I4/mmm", "share_of_atoms": 0.25, "formation_energy_eV_per_atom": -0.079, "structure_is_from": "Alexandria"}], "energy_above_that_mixture_meV_per_atom": -3}, "structure": {"cell": {"a": 3.219, "b": 4.527, "c": 9.244}, "sites": [["Ta", "4e", 0, 0.25, 0.12], ["W", "4e", 0, 0.25, 0.6306]], "relaxed_in": "r²SCAN", "before_relaxation": {"source": "a calculated one from the Open Quantum Materials Database", "space_group": "Imma", "cell": {"a": 3.232, "b": 4.556, "c": 9.261}, "sites": [["Ta", "4e", 0, 0.25, 0.1204], ["W", "4e", 0, 0.25, 0.63]]}}, "notes_on_the_results": {"notes": ["Another structure of this formula, one from the Materials Project in space group Cmmm, lies 47 meV per atom above the crystal.", "The relaxed crystal is itself among the listed phases, one from OQMD.", "No lower state came from starting with parallel or opposed spins."]}, "run_times": {"relaxation_and_ground_state": ["r²SCAN single point, 10 runs: from 5 s (4 atoms, 128 k-points, spin-polarised) to 18 s (8 atoms, 240 k-points, spin-polarised, light settings) on 4 vCPUs (AMD EPYC), summing to 1.8 min.", "r²SCAN relaxation (4 atoms, 512 k-points, 7 steps): 11 s on 4 vCPUs (AMD EPYC).", "r²SCAN relaxation (4 atoms, 3,087 k-points, 7 steps): 15 s on 16 vCPUs (AMD EPYC).", "r²SCAN single point with band energies (4 atoms, 648 k-points, bands at 478 k-points): 11 s on 4 vCPUs (AMD EPYC).", "r²SCAN single point with density of states (4 atoms, 3,087 k-points): 5 s on 16 vCPUs (AMD EPYC).", "r²SCAN+SOC single point with density of states (4 atoms, 3,087 k-points): 23 s on 16 vCPUs (AMD EPYC).", "Together these used 20 vCPU-minutes."]}}